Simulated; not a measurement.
{"film": "amorphous Ga–Zn oxide (Ga:Zn = 1:5)", "defect": "one H in an oxygen vacancy", "method": "Plane-wave PAW DFT in VASP 6.6.1, with the potentials In_d, Ga_d_GW, Zn, O and H, at 450 eV, in a periodic amorphous cell of about 72 metal atoms, made self-consistent at the one k-point (¼, ¼, ¼). Each run begins with a rough one in PBEsol, which in a charged cell gives a BRMIX warning, as it starts from neutral atoms. Every run is a single point at a structure that r²SCAN relaxed in our DFT code, in a cell that a learned potential had quenched. A defect's structure is a minimum from a search about one site. It needn't be the lowest there, nor its charge the stable one. The cell has one defect for about 100 O, and a uniform background cancels any charge. Its O are matched to the perfect film's by the least movement, which also names any vacant site, and a distance from the defect is from the nearest of that site and its H. r²SCAN and LAK are meta-GGAs, and HSE06 is a screened hybrid. A shift is a core electron's binding energy, as XPS sees it, less its element's mean in the perfect cell. An initial-state shift has no hole, and is that of the depth of r²SCAN's 1s level, for the metals too. A shift with the hole comes from the cost in total energy of taking an electron from one atom's O 1s, In 3d, Ga 2p or Zn 2p shell and out of the cell, while the valence electrons relax, without spin, and the atoms and the other core electrons are held. That cost less the 1s level's depth is set against its mean over eight O, or two atoms of that metal, drawn at random from the perfect cell, and the difference is added to the initial-state shift. A defect's cell is aligned with the perfect one on the levels of the half of the atoms that lie furthest from the defect. The atoms described are any hydroxyl's O, the nearest metal to any H on metal and, where electrons are trapped, the nearby metal or pair of metals whose spheres gain most s electrons in r²SCAN. Beside an H, those must also match the metals that hold the electrons in our DFT code. If that leaves no O or no metal, the most changed one is added, which is that within 4 Å whose 1s level the defect moves most, up or down. In, Ga and Zn count as bonded to O within 2.65, 2.35 and 2.5 Å, and to H within 2.45, 2.2 and 2.25, and H to O within 1.3.", "film's_making": "The film is modelled by 7 cubic, periodic and stoichiometric cells of 150 atoms, with no surface and no hydrogen of their own. A learned potential cooled each from a melt, at 30 K/ps from 1,900 to 700 K, at no pressure. Most compositions were cooled more slowly, but those like this one then tend to crystallise. 1 more of this film's cells was dropped for beginning to crystallise. r²SCAN relaxed the cells to zero pressure, though a cube keeps a shear stress of about 1 GPa, and aged them: it put a vacancy (neutral, and +2) or a proton at each O, or a hydride beside each metal atom, relaxed, undid that and relaxed again, and kept any form that was over 0.04 eV lower with no O–O or metal–metal bond. A wider search can still find lower ones. A sputtered or ALD film isn't made so, and its structure may differ.", "known_errors": "An initial-state shift can have the wrong sign beside a defect: in our first 450 or so defects, r²SCAN's hole added 0.4 to 1.0 eV at a hydroxyl, and took 0.3 to 1.0 eV from a metal with trapped electrons, 0.2 ± 0.1 from a hydride's metal and 0.1 ± 0.2 from an O beside a vacancy. Beside a charged defect that was alone, with no free carriers, the shifts would be roughly 0.2 eV higher for each positive charge and lower for each negative one, which can be 100% of them, and that isn't added. The few drawn atoms leave the zero of the shifts with a hole unsure by about 0.04 eV, or 8% of a shift of 0.5 eV. In five defects' cells, a cutoff of 600 eV or four k-points moved r²SCAN's shifts by at most 0.01 eV, or 2% of their mean size. Between gases, such shifts were within about 5% of those of PySCF with all electrons, though each metal had only two or three gases. No larger cell was tried, and no second code has repeated a film.", "lab_check": "Against hydroxyls' measured O 1s shifts in eight crystalline hydroxides and oxyhydroxides, r²SCAN's were 14% (0.16 eV) off on average, mostly too small, which passes our bar of 25%. LAK's and HSE06's were 12% off. In amorphous InGaZnO₄, ZnGa₂O₄ and ZnAl₂O₄, seven separations of O 1s from a metal's line, less the same in that metal's own oxide, were 92% (0.23 eV) off in r²SCAN, which misses that bar, though the sources themselves scatter by 0.1 to 0.3 eV. The shifts of metal–metal bonds in GaSe and InSe had the right sign and were 33% too small, but are too few for a test. No shift at a vacancy or a hydride was checked.", "series": "XPS shifts: single H atoms in oxygen vacancies in amorphous Ga–Zn oxide (Ga:Zn = 1:5)", "cell": {"name": "cell 6, site 100", "atoms_with_no_defect": "Ga12 Zn60 O78", "side_Å": 12.24, "film's_density_g/cm³": 5.27}, "charge": "−1", "hydrogen_is": "H on metal", "metals_about_the_vacant_site_in_the_perfect_film": "GaZn3", "atoms_within_4_Å_of_the_defect_or_described_below,_by_their_numbers_in_this_cell,_xyz_in_Å": "the vacant site: -1.32 -1.42 1.30; H 149: 0.00 0.00 0.00; Zn 22: -0.90 -0.26 1.51; Ga 3: -2.75 -1.75 1.08; Zn 51: 0.01 -1.69 -0.62; Zn 30: -0.17 -2.82 2.14; O 145: 1.16 -2.10 0.99; Zn 56: 0.08 2.28 -1.31; O 84: -1.68 1.42 -1.57; O 139: -2.94 -3.07 -0.22; O 140: -1.15 -1.53 -2.14; O 130: 0.48 0.13 2.91; O 85: -3.89 -0.33 0.56; O 120: -1.78 1.56 1.80; O 86: 0.91 2.80 0.44; O 133: -1.44 -4.18 2.49; O 148: -3.95 -2.40 2.40; Zn 55: 2.07 -0.75 2.07; Ga 9: -1.33 0.15 -2.81; Zn 48: 0.05 2.27 2.17; O 83: 1.96 1.62 -1.99; Zn 40: -2.86 1.54 0.06; Zn 61: 2.63 1.97 -0.19; O 98: 3.17 0.49 1.01; Zn 38: 2.02 -0.32 -2.69; O 111: 0.43 -2.50 4.17; O 116: 2.90 -1.72 -1.40; Zn 25: -3.35 -4.25 2.56; O 104: 0.30 0.12 -3.69; Zn 63: -2.77 -2.46 -2.01; Ga 6: 0.39 -0.67 4.59; O 81: 0.60 -3.54 -1.28; Zn 43: -3.82 -1.61 4.19; Zn 14: 2.26 -3.19 -0.21; O 121: -3.12 0.19 4.45", "about_this_form": ["Its H is bonded as at charge +1, and metals nearby trap the two further electrons. Except in Ga-rich films with no In, such forms nearly always lie over their site's form at +1 in HSE06, even with the Fermi level at the conduction edge."], "atoms": [{"line": "O 1s of atom 130", "is": "the most changed O within 4 Å", "neighbours_(and_how_many_O_each_metal_has)": "Ga at 1.86 Å (4 O), Zn at 2.00 Å (4 O), Zn at 2.01 Å (2 O), Zn at 2.31 Å (4 O)", "from_the_defect_Å": 2.87, "in_the_perfect_film": "Ga at 1.81 Å (4 O), Zn at 1.93 Å (4 O), Zn at 1.95 Å (4 O)", "moved_from_there_Å": 0.25, "initial-state_shift_in_r²SCAN_eV": 0.28, "of_which_the_change_from_the_perfect_film_eV": 0.48, "shift_with_the_hole_eV": {"r²SCAN": 0.24, "LAK": 0.25, "HSE06": 0.25}}, {"line": "Zn 2p of atom 22", "is": "a metal with a share of the trapped electrons", "neighbours": "O at 2.01 and 2.04 Å; H at 1.77 Å; nearest metal Ga at 2.41 Å", "from_the_defect_Å": 1.25, "in_the_perfect_film": "O at 1.93, 1.94, 1.98 and 2.07 Å; nearest metal Zn at 2.81 Å", "moved_from_there_Å": 1.15, "s_electrons_gained_in_r²SCAN": 0.1, "initial-state_shift_in_r²SCAN_eV": 1.15, "of_which_the_change_from_the_perfect_film_eV": 1.27, "shift_with_the_hole_eV": {"r²SCAN": 0.24, "LAK": 0.2, "HSE06": 0.17}}, {"line": "Ga 2p of atom 3", "is": "a metal with a share of the trapped electrons", "neighbours": "O at 1.87, 1.89 and 1.89 Å; nearest metal Zn at 2.41 Å", "from_the_defect_Å": 1.49, "in_the_perfect_film": "O at 1.81, 1.82, 1.84 and 1.85 Å; nearest metal Zn at 2.85 Å", "moved_from_there_Å": 0.36, "s_electrons_gained_in_r²SCAN": 0.08, "initial-state_shift_in_r²SCAN_eV": -0.31, "of_which_the_change_from_the_perfect_film_eV": 0.25, "shift_with_the_hole_eV": {"r²SCAN": -0.77, "LAK": -0.77, "HSE06": -0.82}}], "other_atoms_within_4_Å": {"columns": "the atom (and its neighbours), its distance from the defect in Å, its initial-state shift in r²SCAN, and the change in that from the perfect film, in eV", "rows": ["Zn 51 (3 O and 1 H, was 4 O) 1.80 0.56 0.42", "Zn 30 (4 O, was 5 O) 2.00 0.44 0.61", "O 145 (Zn4) 2.59 -0.16 0.20", "Zn 56 (4 O) 2.63 0.06 0.21", "O 84 (GaZn2) 2.70 -0.16 0.02", "O 139 (GaZn2) 2.77 -0.47 -0.10", "O 140 (GaZn2) 2.87 -0.27 -0.05", "O 85 (GaZn3) 2.89 -0.49 -0.21", "O 120 (Zn4) 2.97 0.26 -0.11", "O 86 (Zn4) 2.97 0.22 0.11", "O 133 (GaZn2) 3.00 -0.37 0.13", "O 148 (GaZn3) 3.01 -0.17 -0.05", "Zn 55 (4 O) 3.02 -0.15 0.25", "Ga 9 (4 O) 3.11 -0.04 0.11", "Zn 48 (4 O) 3.14 0.17 0.12", "O 83 (Zn4) 3.23 0.14 0.03", "Zn 40 (5 O) 3.25 -0.39 0.06", "Zn 61 (4 O) 3.29 0.01 0.05", "O 98 (GaZn3) 3.36 0.52 0.04", "Zn 38 (5 O) 3.38 0.09 0.15", "O 111 (GaZn3) 3.53 0.45 -0.04", "O 116 (Zn4) 3.66 -0.03 0.13", "Zn 25 (4 O) 3.70 -0.21 -0.01", "O 104 (GaZn3) 3.71 0.10 0.05", "Zn 63 (4 O) 3.76 -0.29 0.01", "Ga 6 (4 O) 3.78 0.15 0.23", "O 81 (Zn4) 3.81 -0.32 0.12", "Zn 43 (4 O) 3.83 -0.09 -0.26", "Zn 14 (4 O) 3.91 -0.05 0.27", "O 121 (GaZn3) 3.97 -0.23 -0.35"]}, "initial-state_shifts_in_r²SCAN_of_the_cell's_77_O": {"mean_change_from_the_perfect_film_of_the_17_within_4_Å_eV": 0.02, "greatest_eV": {"here": 0.72, "at_the_same_sites_in_the_perfect_film": 0.97}, "number_over_+0.8_eV": {"here": 0, "at_the_same_sites_in_the_perfect_film": 1}}, "rough_addition_to_the_shifts_beside_the_defect_if_it_were_alone,_with_no_background_or_free_carriers,_as_a_point_charge_in_the_film's_calculated_static_permittivity_eV": -0.25, "mean_seconds_for_one_hole_on_16_vCPUs,_with_the_last_two_starting_from_r²SCAN's_orbitals": {"the start in PBEsol": 173, "r²SCAN": 211, "LAK": 347, "HSE06": 2148}, "run_times": ["r²SCAN ground state, with core levels and field gradients, in VASP, 2 runs (150 atoms): 452 to 637 s each on 16 vCPUs (AMD EPYC).", "single points with a core hole in r²SCAN, then LAK, then HSE06, in VASP, 3 runs (150 atoms): 2,556 to 3,412 s each on 16 vCPUs (AMD EPYC, Intel Xeon).", "LAK ground state, with core levels and field gradients, in VASP (150 atoms): 397 s on 16 vCPUs (Intel Xeon).", "HSE06 ground state, with core levels and field gradients, in VASP (150 atoms): 3,232 s on 16 vCPUs (AMD EPYC)."]}